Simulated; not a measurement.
{"formula": "CuNiCr4Se8", "space_group": "F-43m", "property": "surface energy and work function", "of": {"face": "(1 1 1)", "terminations": ["Cu, with 4 Se at 0.81 Å beneath it as cut", "Cr, with Ni at 0.76 Å beneath it as cut"]}, "method": {"name": "r²SCAN on a slab", "program": "dft", "known_error": "In our r²SCAN tests on four faces of Fe and Ni, work functions were 0.25 to 1.0 eV too low, and Fe's mean surface energy matched measurement; other magnets' are untested."}, "notes": ["The slab was started in the crystal's magnetic order, and no other was tried at the face.", "The surface stress is rough: in our test on one face of a metal, it went from 0.8 to 1.9 N/m with the mesh and the thickness.", "The moments are sizes, for each element's outermost atoms, however deep those lie. Each is within a sphere whose radius is about 0.4 of its atom's shortest bond, so a change in that bond at the face changes the value by that alone.", "The cut breaks 6.5 Cr–Se (2.51 Å), 2.2 Cu–Se (2.38 Å) and 2.2 Ni–Se (2.35 Å) bonds per nm², for the two new faces together.", "The slab's two sides differ, so its energy and stress are their means, and any pair of numbers is in the order of the terminations.", "The slab is bare and stoichiometric. A learned potential (PET-OMat) chose its cut and starting positions, from which r²SCAN relaxed it, with its middle held. A reconstruction may have been missed, and no other thickness was tried.", "The remaining notes are on the crystal's structure and ground state.", "Without a U, r²SCAN can turn an insulating sulfide or selenide with moments into a metal, as r²SCAN did GaV₄S₈ in our tests, though most such metals had no gap in HSE06 either.", "r²SCAN can give a metal moments that are too large, or that the real one lacks, and can choose the wrong order."], "values": {"mean_surface_energy_J_per_m2": 0.85, "work_function_eV": [5.89, 4.04], "mean_tensile_surface_stress_averaged_over_directions_N_per_m": -0.1, "outer_atoms_move_out_from_slab_middle_A": [{"Cu": -0.67}, {"Cr": -0.33}], "moment_within_spheres_of_topmost_atoms_μB": [{"Cr": 2.77, "Ni": 1.2}, {"Cr": 3.35, "Ni": 1.0}], "their_moment_within_spheres_in_the_crystal_μB": [{"Cr": 2.84, "Ni": 1.22}, {"Cr": 2.84, "Ni": 1.22}]}, "structure": {"cell": {"a": 10.362}, "sites": [["Cu", "4a", 0, 0, 0], ["Ni", "4c", 0.25, 0.25, 0.25], ["Cr", "16e", 0.6259, 0.6259, 0.6259], ["Se", "16e", 0.3811, 0.3811, 0.3811], ["Se", "16e", 0.8676, 0.8676, 0.8676]], "relaxed_in": "r²SCAN", "starting_structure": "a calculated one from the Materials Project", "slab": {"atoms": 28, "thickness_A": 12.0, "surface_cell": {"a": 7.33, "b": 7.33, "gamma": 120.0}}}, "ground_state": {"method": "r²SCAN", "program": "dft", "energy_above_hull_meV_per_atom": 2, "magnetic_order": "ferrimagnetic"}, "notes_on_the_results": {"notes": ["Another cut of this face gives 0.76 J/m², as the mean of its two sides."]}, "run_times": {"this_property": ["The learned potential PET-OMat, first guess at the structure, which DFT may not use (14 atoms): 9 s on 4 vCPUs (AMD EPYC).", "The learned potential PET-OMat, screening and relaxations of candidate slabs, 3 runs (at most 96 atoms): from 52 s (1 face) to 4.4 min (7 faces) on 16 vCPUs, summing to 7.3 min.", "r²SCAN relaxation in a fixed cell, 5 runs (spin-polarised, cell with vacuum): from 57 s (28 atoms, 25 k-points, 4 steps) to 5.3 min (42 atoms, 20 k-points, 5 steps) on 16 vCPUs (Intel Xeon), summing to 14 min.", "r²SCAN single point, 8 runs (spin-polarised): from 86 s (28 atoms, 64 k-points, cell with vacuum) to 17 min (14 atoms, 704 k-points) on 16 vCPUs (Intel Xeon), summing to 41 min.", "Together these used 17 vCPU-hours.", "These runs were for 5 cuts of its faces together."]}}